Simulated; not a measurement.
{"formula": "VNi2Rh6", "space_group": "C2/m", "property": "electric field gradients and quadrupole couplings", "method": {"name": "r²SCAN", "program": "our DFT code", "known_error": "In our tests on 74 crystals, none a known magnet or with a U, 83 quadrupole couplings lay typically 10% from the measured ones, but small ones can be far off, and in four salts with nearly degenerate d orbitals Fe's Mössbauer splittings were mostly 1.6 to 3 times too large."}, "notes": ["The gradients are for atoms at rest. Vzz is the tensor's principal value of largest size. A coupling is the size of eQVzz/h, for the isotope's tabulated quadrupole moment Q (Stone, IAEA, INDC(NDS)-0833, 2021). A site's number counts its element's sites in the structure's order.", "The gradient at Ni is less sure than the known error says. In our repeats of gradients over 0.3 × 10²¹ V/m² that passed our other checks, our DFT code's and VASP's sizes differed by over a quarter at 17 of 48 sites of Ni and 12 of 44 of Ir, against 4% of all others.", "The gradients are those of the magnetic state, whose order, uneven filling of the orbitals or slight distortion can give a site a gradient or an asymmetry that the structure's symmetry forbids. Where it makes a site's atoms differ, the largest is given. An NQR line leaves out the hyperfine field of that order, which would split it.", "The remaining notes are on the crystal's structure and ground state.", "r²SCAN can give a metal moments that are too large, or that the real one lacks, and can choose the wrong order."], "caution": "Some of these results are doubtful; see the notes after them.", "values": {"sites": {"V": {"Vzz_1e21_V_per_m2": -0.96, "asymmetry": 0.31, "Vzz_axis": "at 31° to its shortest bond (to Rh)", "isotope": "51V", "quadrupole_coupling_size_MHz": 1.21, "highest_NQR_line_MHz": 0.256}, "Ni": {"Vzz_1e21_V_per_m2": 0.64, "asymmetry": 0.57, "isotope": "61Ni", "quadrupole_coupling_size_MHz": 2.52, "highest_NQR_line_MHz": 1.33}, "Rh1": {"Vzz_1e21_V_per_m2": 0.65, "asymmetry": 0.99}, "Rh2": {"Vzz_1e21_V_per_m2": 0.83, "asymmetry": 0.67}, "Rh3": {"Vzz_1e21_V_per_m2": 2.5, "asymmetry": 0.5}}}, "structure": {"cell": {"a": 8.263, "b": 3.761, "c": 7.854, "beta": 106.79}, "sites": [["V", "2a", 0, 0, 0], ["Ni", "4i", 0.331, 0, 0.7799], ["Rh", "4i", 0.0048, 0, 0.3245], ["Rh", "4i", 0.3346, 0, 0.4464], ["Rh", "4i", 0.3366, 0, 0.1088]], "relaxed_in": "r²SCAN", "starting_structure": "a calculated one from the Alexandria database"}, "ground_state": {"method": "r²SCAN", "program": "our DFT code", "energy_above_hull_meV_per_atom": 50, "magnetic_order": "ferrimagnetic", "kind_of_order_is_decided_in_this_method": false}, "notes_on_the_results": {"notes": ["By Löwdin's projections, V's d orbitals hold 3.79 electrons, and dxy + dx²−y² − (dxz + dyz)/2 − dz² is 0.00, with z along the axis of Vzz. These counts move charge from anions to cations, so they compare only between sites with like neighbours, and to about 0.03 electron. A positive imbalance makes Vzz more positive, but uneven p orbitals, which aren't counted, often outweigh it.", "At Ni, Rh1, Rh2 and Rh3, a coarser mesh of k-points may change the gradient by up to a quarter, or by 0.04 × 10²¹ V/m² where it is small.", "Where the asymmetry is near 1, Vzz's sign and axis say little.", "The remaining notes are on the crystal's structure and ground state.", "The magnetic order is undecided, since the lowest states are too close to rank with confidence."]}, "run_times": {"this_property": ["Our DFT code, r²SCAN single point with electric field gradients, 2 runs (9 atoms, spin-polarised): 2.4 min (1,680 k-points) and 5.2 min (3,456 k-points) on 16 vCPUs (AMD EPYC).", "Our DFT code, r²SCAN single point (9 atoms, 960 k-points, spin-polarised): 59 s on 16 vCPUs (AMD EPYC).", "Together these used 2.3 vCPU-hours."]}}